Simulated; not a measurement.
{"formula": "Zr6AgAu", "space_group": "Pm-3", "property": "orbital make-up of the electronic states", "method": {"name": "r²SCAN, with Löwdin's projections of the states", "program": "our DFT code", "known_error": "In our tests on 61 crystals, our DFT code and VASP agreed within 0.05 eV on a centre and 1 point on a share nine times in ten, but another choice of orbitals often changes a share by 10 to 60% of itself, and typically moves a centre by 0.1 eV, or by 0.3 for an early metal's d and 0.7 for a metal's p."}, "notes": ["Our DFT code projects the states on free atoms' orbitals, made orthogonal by Löwdin's method, and our own script averages over energy, so counts and shares are approximate.", "A shell's centre is the mean energy of the middle 80% of its filled states, over all its element's atoms, and its marks are the means around their 10% and 90% points. Its count includes its share of the bonds, so a formally empty shell has one too.", "Energies are from the Fermi level, and states are counted down to −12 eV, or −17 for Zr 4d. A shell may have gaps between its marks, so its centre is a mean and needn't be a level. Weight in a distant band can pull a mark far out, and the centre too.", "Densities of states are of both spins, and are converged to about 5%, except beside narrow peaks and in dips. Those at the Fermi level are averaged over about 0.1 eV, so beside a steep edge they take in its tail.", "The rest of the states lies in shells that aren't named, such as most elements' outer s, or in no orbital, as between the atoms. Most metals' empty p shells aren't projected on, so their neighbours' counts and shares take in part of that weight.", "These states are calculated without spin–orbit coupling, which would split Au 5d."], "structure": {"cell": {"a": 5.529}, "sites": [["Zr", "6f", 0.2518, 0, 0.5], ["Ag", "1a", 0, 0, 0], ["Au", "1b", 0.5, 0.5, 0.5]], "relaxed_in": "r²SCAN", "starting_structure": "a calculated one from the Alexandria database"}, "values": {"filled_shells": {"Zr 4d": {"electrons_per_atom": 3.1, "centre_eV": -1.22, "lower_mark_eV": -4.0, "upper_mark_eV": -0.2}, "Ag 4d": {"electrons_per_atom": 9.6, "centre_eV": -5.13, "lower_mark_eV": -5.3, "upper_mark_eV": -4.8}, "Au 5d": {"electrons_per_atom": 9.4, "centre_eV": -5.04, "lower_mark_eV": -5.3, "upper_mark_eV": -4.4}}, "states_at_the_fermi_level_per_eV_per_atom": 1.13, "mean_states_per_eV_per_atom_in_ranges_from_the_fermi_level": {"−1.5 to 0 eV": 1.31, "−0.3 to 0 eV": 1.25, "0 to 0.3 eV": 0.88, "0 to 1.5 eV": 1.01}, "shares_at_the_fermi_level_percent": {"Zr 4d": 86, "Au 5d": 2, "Ag 4d": 1, "the rest": 12}, "states_at_the_fermi_level_per_eV_per_atom_of_its_element": {"Zr 4d": 1.29, "Ag 4d": 0.12, "Au 5d": 0.14}}, "ground_state": {"method": "r²SCAN", "program": "our DFT code", "energy_above_hull_meV_per_atom": 34, "magnetic_order": "none"}, "notes_on_the_results": {"notes": ["Within 1.5 eV of the Fermi level the density of states, per eV and atom and averaged over about 0.1 eV, is highest (2.06) at +1.00 eV. It stays above half of that from +0.78 to +1.48 eV. Within 1.5 eV of the Fermi level it is lowest (0.31) at +0.50 eV."]}, "run_times": {"this_property": ["Our DFT code, r²SCAN single point with density of states (8 atoms, 7×7×7 k-mesh, 12×12×12 k-mesh for the density of states): 32 s on 4 vCPUs (AMD EPYC)."]}}